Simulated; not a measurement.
{"formula": "Mg2Bi", "space_group": "P4/nmm", "property": "electric field gradients and quadrupole couplings", "method": {"name": "r²SCAN+rVV10", "program": "dft", "known_error": "In our tests on 74 crystals, 83 quadrupole couplings of various elements lay typically 10% from the measured ones, and within 25% four times in five, though small ones can be far off."}, "notes": ["Spin–orbit coupling is left out, which can move the gradients at and beside Bi. In our tests it moved some heavy elements' by next to nothing, and Bi's in Bi₂Se₃ by over half."], "caution": "Some of these results are doubtful; see the notes after them.", "values": {"sites": null}, "structure": {"origin_choice": 2, "cell": {"a": 4.53, "c": 7.43}, "sites": [["Mg", "2a", 0.75, 0.25, 0], ["Mg", "2c", 0.25, 0.25, 0.3195], ["Bi", "2c", 0.25, 0.25, 0.7238]], "relaxed_in": "r²SCAN+rVV10", "starting_structure": "a calculated one from the Alexandria database"}, "ground_state": {"method": "r²SCAN+rVV10", "program": "dft", "energy_above_hull_meV_per_atom": 91, "magnetic_order": "none"}, "notes_on_the_results": {"notes": ["The gradients are for atoms at rest. Vzz is the tensor's principal value of largest size, in 10²¹ V/m², and η its asymmetry. C_Q is the size of eQVzz/h, for ²⁰⁹Bi, which has spin 9/2 and Q = −422 mb (arXiv:2503.19488). A site's number counts its element's sites in the structure's order. None is given as a value, since a gradient at Bi didn't settle.", "The gradient at Bi didn't settle, since its Vzz of about −0.54 changes by 0.18 on a coarser mesh of k-points.", "Vzz at other sites: Mg1 +0.18, Mg2 −0.85.", "At another element's site that isn't called unsure, a coarser mesh of k-points may change the gradient by up to a quarter, or by 0.04 × 10²¹ V/m² where it is small.", "The remaining notes are on the crystal's structure and ground state.", "Another structure of this formula, one built by analogy with a form of Ca₂Bi, in space group I4/mmm, lies 52 meV per atom below the crystal."]}, "run_times": {"this_property": ["r²SCAN+rVV10 single point with electric field gradients (6 atoms, 2,592 k-points, 800 eV cutoff): 24 s on 16 vCPUs (Intel Xeon).", "r²SCAN+rVV10 single point with electric field gradients (6 atoms, 1,210 k-points, 800 eV cutoff): 44 s on 4 vCPUs (Intel Xeon).", "Together these used 9.3 vCPU-minutes."]}}